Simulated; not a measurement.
{"formula": "UHICl", "space_group": "R3m", "property": "effective masses", "method": {"name": "r²SCAN+rVV10 without spin–orbit coupling or phonons, as the bare bands' conductivity masses, averaged over each edge's carriers at 300 K", "program": "The DFT code and BoltzTraP2 26.3.1", "known_error": "We have no test on magnets or on bands as narrow as its holes', whose masses depend strongly on the functional, and whose real carriers often hop as small polarons."}, "notes": ["A carrier's mass is the harmonic mean over directions.", "The distance to the next band is the least at one k-point, among the states within 0.1 eV of the edge.", "The masses are averaged over magnetic domains.", "The moments are held in their order, which a real crystal may have lost at 300 K. Another order, even of nearly the same energy, can halve or double a heavy mass.", "Values are capped at 50 mₑ. A heavier mass is only rough, and the interpolation's noise can make it far too light.", "The magnetic cell is 4 times as large as the crystal's primitive cell. That folds the bands, so the next band can be the same one, brought from another wavevector.", "In reality an actinide's 5f bands are much changed by spin–orbit coupling and by correlation, which are left out, so the figures for any edge that is made of them are only a rough guide.", "The remaining notes are on the crystal's structure and ground state.", "A partly filled 5f shell has several states in r²SCAN, and a calculation can end in one that is up to 0.1 eV per atom above the lowest, with another gap and another ranking of the magnetic orders.", "The ground state's moments on uranium are the spins alone, without the orbital moments that spin–orbit coupling brings. The real moments on uranium, and their order, may be quite different, or they may vanish.", "r²SCAN puts the filled 5f levels of uranium too high and the empty ones too low, so the real gap may be much wider than r²SCAN's, as it was by 1.5 to 2 eV in our tests of three dioxides.", "With spin–orbit coupling a gap in r²SCAN+rVV10 is usually too narrow, so it needn't be nearer the real one than the gap without.", "r²SCAN+rVV10 can choose the wrong magnetic order, or give one to a crystal that really has none."], "caution": "Some of these results are doubtful; see the notes after them.", "structure": {"cell": {"a": 4.012, "c": 21.362}, "sites": [["U", "3a", 0, 0, 0], ["H", "3a", 0, 0, 0.3361], ["I", "3a", 0, 0, 0.7702], ["Cl", "3a", 0, 0, 0.5856]], "relaxed_in": "r²SCAN+rVV10", "starting_structure": "a calculated one from the Alexandria database"}, "values": {"electron_mass_mₑ": 2.7, "electron_masses_by_direction_mₑ": {"in the ab plane": 1.8, "along c": 43}, "electron_density_of_states_mass_mₑ": 3.2, "effective_density_of_conduction_states_at_300_K_per_cm3": 1.4e+20, "distance_to_the_next_conduction_band_of_its_spin_eV": 0.02, "hole_mass_mₑ": 29, "hole_masses_by_direction_mₑ": {"in the ab plane": 20, "along c": "over 50"}, "hole_density_of_states_mass_mₑ": 18, "effective_density_of_valence_states_at_300_K_per_cm3": 1.9e+21, "distance_to_the_next_valence_band_of_its_spin_eV": 0.0}, "ground_state": {"method": "r²SCAN+rVV10", "program": "dft", "energy_above_hull_meV_per_atom": 15, "magnetic_order": "antiferromagnetic"}, "notes_on_the_results": {"notes": ["Holes: 19.7 mₑ in the ab plane and 380 along c, with a harmonic mean of 28.8. Their density-of-states mass, with all bands and valleys, is 18.0 mₑ. At the edge's own wavevector, the next band of its spin lies 0.05 eV lower. Among the states within 0.1 eV of the edge, that vertical distance falls to zero.", "The gap of these bands, 1.07 eV, is well under HSE06's, 2.30, so their edges may be other states than the real ones, or have other shapes."]}, "run_times": {"this_property": ["r²SCAN+rVV10 single point with band energies, 5 runs (16 atoms, 128 k-points, spin-polarised): from 2.9 min (bands at 48 k-points) to 10 min (bands at 320 k-points) on 16 vCPUs (Intel Xeon), summing to 38 min.", "BoltzTraP2, band interpolation and Boltzmann transport (16 atoms, 24 bands, 260 irreducible k-points): 6 s on 4 vCPUs (AMD EPYC).", "Together these used 10 vCPU-hours."]}}